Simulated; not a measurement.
{"material": "Si₀.₁₅₆₂₅Ge₀.₈₄₃₇₅/Si₀.₄₀₆₂₅Ge₀.₅₉₃₇₅ on Ge(001)", "family": "junctions of silicon, germanium and tin", "design": {"substrate": "Ge", "face": "001", "first": "Si0.15625Ge0.84375", "second": "Si0.40625Ge0.59375"}, "junction": "Si₀.₁₅₆₂₅Ge₀.₈₄₃₇₅/Si₀.₄₀₆₂₅Ge₀.₅₉₃₇₅ on Ge(001)", "substrate": "Ge", "face": "001", "method": "VASP. Each layer is strained to the substrate's lattice and relaxed in r²SCAN+rVV10. Its band edges are HSE06's, plus the shift that spin–orbit coupling gives the valence edge in r²SCAN. A superlattice of the two, relaxed in r²SCAN, lines them up. An alloy's conduction edge is the centre of its lowest unfolded valley. Its valence edge comes from the centre of its cell's three top levels, split again by the standard three-band formula, with its parents' calculated splitting under this strain and the cell's own strength of spin–orbit coupling.", "check_against_measurements": {"summary": "Against 19 measured junctions on (001), the barrier for holes missed by 0.10 eV on average, which passed narrowly. Most were measured by only one laboratory each, 17 have pure silicon as one side, and only three differ in tin, by up to 10%. The four barriers for electrons all join silicon to alloys with at most 35% germanium, so those in germanium-rich or tin alloys are unchecked, as are junctions of germanium with its tin alloys, the (110) face and the gaps.", "properties": {"barrier for holes": {"bar": "met", "least_change_taken_as_resolved": "0.2 eV"}, "barrier for electrons": {"bar": "missed, with only four measured junctions against the six needed, though those were 0.05 eV off on average", "least_change_taken_as_resolved": "0.2 eV"}}}, "limits": "The atoms are at rest and the interfaces abrupt. Each layer is taken as coherent and uniform, whether or not it could be grown so. This method's gaps are mostly too small, by up to about 0.3 eV in cubic III–V compounds, 0.5 in cubic II–VI ones and 0.9 in ZnO, so it can close a narrow gap that is really open. Against the centre of the top levels in cells of 256 atoms, in r²SCAN without spin–orbit coupling, an alloy's valence edge was mostly within 0.04 eV, but up to 0.12 too low in alloys of very unlike anions, whose highest, partly localised level lay up to 0.18 above it. The small cell also mixes the valleys, so the conduction edge can lie 0.3 eV above the cell's lowest level, and is then uncertain by about 0.1.", "definition": "A barrier is the step in energy that a carrier meets in passing from the first layer into the second, as the mean of the superlattice's two interfaces. For electrons it is the second layer's conduction edge less the first's, and for holes the first layer's valence edge less the second's.", "barriers_eV": {"HSE06": {"electrons": -0.272, "holes": 0.103}, "HSE06 with spin–orbit coupling": {"electrons": -0.272, "holes": 0.138}}, "alignment_as_calculated": "of type II, with electrons in the second layer and holes in the first, whose edges lie 0.57 eV apart, though its smaller barrier is near enough to zero for the method's error to change the type", "first_layer": {"material": "Si0.15625Ge0.84375", "cell": "one special quasirandom structure of 32 atoms", "unstrained_a_by_Vegards_law_A": 5.616, "mean_strain_in_plane_percent": 0.61, "strain_along_growth_axis_percent": -0.6, "mean_tensile_stress_in_plane_GPa": 1.0, "mean_bond_lengths_A": {"Ge–Ge": 2.449, "Si–Ge": 2.409, "Si–Si": 2.371}, "band_gap_eV": {"HSE06": 0.906, "HSE06 with spin–orbit coupling": 0.844}, "HSE06_valleys_above_conduction_edge_eV": {"L": [0.0, 0.01, 0.0, 0.01], "Δ": [0.13, 0.13, 0.0], "X": [0.24, 0.26, 0.14], "Γ": [0.35]}, "splitting_of_top_two_valence_bands_from_its_parents_under_this_strain_eV": 0.058, "small_cells_own_highest_level_above_the_valence_edge_eV": 0.003, "structure_before_relaxing": {"cell_A": [[7.99, 0.0, 0.0], [0.0, 7.99, 0.0], [0.0, 0.0, 11.168]], "symbols": ["Si", "Ge", "Ge", "Ge", "Si", "Ge", "Ge", "Ge", "Ge", "Ge", "Ge", "Ge", "Si", "Ge", "Ge", "Ge", "Ge", "Ge", "Si", "Si", "Ge", "Ge", "Ge", "Ge", "Ge", "Ge", "Ge", "Ge", "Ge", "Ge", "Ge", "Ge"], "positions_A": [[0.0, 0.0, 0.698], [1.998, 0.0, 2.094], [1.998, 1.998, 3.49], [0.0, 1.998, 4.886], [0.0, 0.0, 6.282], [1.998, 0.0, 7.678], [1.998, 1.998, 9.074], [0.0, 1.998, 10.47], [0.0, 3.995, 0.698], [1.998, 3.995, 2.094], [1.998, 5.993, 3.49], [0.0, 5.993, 4.886], [0.0, 3.995, 6.282], [1.998, 3.995, 7.678], [1.998, 5.993, 9.074], [0.0, 5.993, 10.47], [3.995, 0.0, 0.698], [5.993, 0.0, 2.094], [5.993, 1.998, 3.49], [3.995, 1.998, 4.886], [3.995, 0.0, 6.282], [5.993, 0.0, 7.678], [5.993, 1.998, 9.074], [3.995, 1.998, 10.47], [3.995, 3.995, 0.698], [5.993, 3.995, 2.094], [5.993, 5.993, 3.49], [3.995, 5.993, 4.886], [3.995, 3.995, 6.282], [5.993, 3.995, 7.678], [5.993, 5.993, 9.074], [3.995, 5.993, 10.47]]}, "structure_after_relaxing": {"cell_A": [[7.99, 0.0, 0.0], [0.0, 7.99, 0.0], [0.0, 0.0, 11.165]], "symbols": ["Si", "Ge", "Ge", "Ge", "Si", "Ge", "Ge", "Ge", "Ge", "Ge", "Ge", "Ge", "Si", "Ge", "Ge", "Ge", "Ge", "Ge", "Si", "Si", "Ge", "Ge", "Ge", "Ge", "Ge", "Ge", "Ge", "Ge", "Ge", "Ge", "Ge", "Ge"], "positions_A": [[-0.005, 0.009, 0.712], [1.97, 0.006, 2.082], [2.013, 1.993, 3.518], [-0.028, 1.998, 4.908], [-0.004, 0.005, 6.274], [1.973, 0.009, 7.64], [1.983, 1.993, 9.065], [-0.0, 1.969, 10.492], [-0.005, 3.986, 0.712], [1.997, 3.99, 2.106], [1.984, 5.998, 3.495], [-0.001, 5.993, 4.932], [-0.004, 3.99, 6.275], [1.969, 3.986, 7.647], [1.987, 5.997, 9.059], [-0.005, 6.021, 10.498], [4.0, 0.004, 0.703], [6.02, 0.032, 2.107], [5.979, 1.993, 3.517], [4.022, 1.993, 4.856], [4.001, 0.032, 6.251], [6.018, 0.004, 7.647], [6.007, 1.993, 9.065], [3.995, 1.997, 10.453], [3.999, 3.991, 0.703], [5.992, 3.963, 2.129], [6.006, 5.997, 3.495], [3.996, 5.997, 4.877], [4.0, 3.963, 6.251], [6.022, 3.991, 7.654], [6.003, 5.997, 9.059], [3.999, 5.993, 10.459]]}}, "second_layer": {"material": "Si0.40625Ge0.59375", "cell": "one special quasirandom structure of 32 atoms", "unstrained_a_by_Vegards_law_A": 5.561, "mean_strain_in_plane_percent": 1.6, "strain_along_growth_axis_percent": -1.36, "mean_tensile_stress_in_plane_GPa": 2.7, "mean_bond_lengths_A": {"Ge–Ge": 2.457, "Si–Ge": 2.413, "Si–Si": 2.381}, "band_gap_eV": {"HSE06": 0.738, "HSE06 with spin–orbit coupling": 0.71}, "HSE06_valleys_above_conduction_edge_eV": {"Δ": [0.3, 0.3, 0.0], "X": [0.41, 0.41, 0.14], "L": [0.37, 0.36, 0.38, 0.37], "Γ": [1.11]}, "splitting_of_top_two_valence_bands_from_its_parents_under_this_strain_eV": 0.171, "small_cells_own_highest_level_above_the_valence_edge_eV": -0.004, "structure_before_relaxing": {"cell_A": [[7.99, 0.0, 0.0], [0.0, 7.99, 0.0], [0.0, 0.0, 10.957]], "symbols": ["Si", "Si", "Ge", "Ge", "Ge", "Si", "Si", "Ge", "Ge", "Ge", "Ge", "Ge", "Ge", "Si", "Ge", "Ge", "Si", "Ge", "Si", "Ge", "Ge", "Si", "Ge", "Si", "Si", "Ge", "Ge", "Si", "Ge", "Ge", "Si", "Si"], "positions_A": [[0.0, 0.0, 0.685], [1.998, 0.0, 2.054], [1.998, 1.998, 3.424], [0.0, 1.998, 4.794], [0.0, 0.0, 6.163], [1.998, 0.0, 7.533], [1.998, 1.998, 8.903], [0.0, 1.998, 10.272], [0.0, 3.995, 0.685], [1.998, 3.995, 2.054], [1.998, 5.993, 3.424], [0.0, 5.993, 4.794], [0.0, 3.995, 6.163], [1.998, 3.995, 7.533], [1.998, 5.993, 8.903], [0.0, 5.993, 10.272], [3.995, 0.0, 0.685], [5.993, 0.0, 2.054], [5.993, 1.998, 3.424], [3.995, 1.998, 4.794], [3.995, 0.0, 6.163], [5.993, 0.0, 7.533], [5.993, 1.998, 8.903], [3.995, 1.998, 10.272], [3.995, 3.995, 0.685], [5.993, 3.995, 2.054], [5.993, 5.993, 3.424], [3.995, 5.993, 4.794], [3.995, 3.995, 6.163], [5.993, 3.995, 7.533], [5.993, 5.993, 8.903], [3.995, 5.993, 10.272]]}, "structure_after_relaxing": {"cell_A": [[7.99, 0.0, 0.0], [0.0, 7.99, 0.0], [0.0, 0.0, 10.971]], "symbols": ["Si", "Si", "Ge", "Ge", "Ge", "Si", "Si", "Ge", "Ge", "Ge", "Ge", "Ge", "Ge", "Si", "Ge", "Ge", "Si", "Ge", "Si", "Ge", "Ge", "Si", "Ge", "Si", "Si", "Ge", "Ge", "Si", "Ge", "Ge", "Si", "Si"], "positions_A": [[0.026, 0.0, 0.701], [2.009, -0.007, 2.002], [2.006, 1.963, 3.388], [-0.024, 1.987, 4.784], [-0.004, 0.004, 6.237], [2.015, 0.024, 7.569], [2.034, 1.993, 8.902], [0.036, 1.962, 10.272], [-0.004, 3.995, 0.674], [2.036, 4.004, 2.023], [2.033, 6.029, 3.411], [0.013, 6.001, 4.809], [0.027, 3.99, 6.205], [2.01, 3.97, 7.573], [2.029, 5.997, 8.908], [-0.023, 6.029, 10.279], [3.969, 0.005, 0.653], [5.981, 0.028, 2.024], [5.984, 1.993, 3.417], [4.019, 1.984, 4.788], [3.999, -0.025, 6.198], [5.975, -0.029, 7.577], [5.958, 1.963, 8.932], [3.962, 1.99, 10.295], [3.999, 3.992, 0.627], [5.953, 3.968, 2.047], [5.959, 5.998, 3.441], [3.984, 6.005, 4.811], [3.967, 4.018, 6.168], [5.979, 4.026, 7.582], [5.961, 6.028, 8.939], [4.015, 6.002, 10.301]]}}, "superlattice_before_relaxing": {"cell_A": [[7.99, 0.0, 0.0], [0.0, 7.99, 0.0], [0.0, 0.0, 33.204]], "symbols": ["Si", "Ge", "Ge", "Ge", "Si", "Ge", "Ge", "Ge", "Ge", "Ge", "Ge", "Ge", "Si", "Ge", "Ge", "Ge", "Ge", "Ge", "Si", "Si", "Ge", "Ge", "Ge", "Ge", "Ge", "Ge", "Ge", "Ge", "Ge", "Ge", "Ge", "Ge", "Si", "Ge", "Ge", "Ge", "Ge", "Ge", "Ge", "Ge", "Ge", "Ge", "Si", "Si", "Ge", "Ge", "Ge", "Ge", "Si", "Si", "Ge", "Ge", "Ge", "Si", "Si", "Ge", "Ge", "Ge", "Ge", "Ge", "Ge", "Si", "Ge", "Ge", "Si", "Ge", "Si", "Ge", "Ge", "Si", "Ge", "Si", "Si", "Ge", "Ge", "Si", "Ge", "Ge", "Si", "Si", "Si", "Si", "Ge", "Ge", "Ge", "Ge", "Ge", "Ge", "Si", "Ge", "Si", "Ge", "Si", "Ge", "Ge", "Si"], "positions_A": [[7.985, 0.009, 0.712], [1.97, 0.006, 2.082], [2.013, 1.993, 3.518], [7.963, 1.998, 4.908], [7.986, 0.005, 6.274], [1.973, 0.009, 7.64], [1.983, 1.993, 9.065], [7.99, 1.969, 10.492], [7.985, 3.986, 0.712], [1.997, 3.99, 2.106], [1.984, 5.998, 3.495], [7.989, 5.993, 4.932], [7.986, 3.99, 6.275], [1.969, 3.986, 7.647], [1.987, 5.997, 9.059], [7.986, 6.021, 10.498], [4.0, 0.004, 0.703], [6.02, 0.032, 2.107], [5.979, 1.993, 3.517], [4.022, 1.993, 4.856], [4.001, 0.032, 6.251], [6.018, 0.004, 7.647], [6.007, 1.993, 9.065], [3.995, 1.997, 10.453], [3.999, 3.991, 0.703], [5.992, 3.963, 2.129], [6.006, 5.997, 3.495], [3.996, 5.997, 4.877], [4.0, 3.963, 6.251], [6.022, 3.991, 7.654], [6.003, 5.997, 9.059], [3.999, 5.993, 10.459], [7.985, 0.009, 11.877], [1.97, 0.006, 13.247], [2.013, 1.993, 14.683], [7.963, 1.998, 16.073], [7.985, 3.986, 11.876], [1.997, 3.99, 13.271], [1.984, 5.998, 14.659], [7.989, 5.993, 16.097], [4.0, 0.004, 11.868], [6.02, 0.032, 13.271], [5.979, 1.993, 14.682], [4.022, 1.993, 16.021], [3.999, 3.991, 11.868], [5.992, 3.963, 13.294], [6.006, 5.997, 14.66], [3.996, 5.997, 16.042], [0.026, 0.0, 17.448], [2.009, 7.983, 18.749], [2.006, 1.963, 20.135], [7.967, 1.987, 21.531], [7.987, 0.004, 22.985], [2.015, 0.024, 24.316], [2.034, 1.993, 25.65], [0.036, 1.962, 27.02], [7.986, 3.995, 17.421], [2.036, 4.004, 18.771], [2.033, 6.029, 20.158], [0.013, 6.001, 21.556], [0.027, 3.99, 22.952], [2.01, 3.97, 24.32], [2.029, 5.997, 25.655], [7.967, 6.029, 27.027], [3.969, 0.005, 17.401], [5.981, 0.028, 18.772], [5.984, 1.993, 20.164], [4.019, 1.984, 21.536], [3.999, 7.966, 22.946], [5.975, 7.961, 24.324], [5.958, 1.963, 25.679], [3.962, 1.99, 27.042], [3.999, 3.992, 17.374], [5.953, 3.968, 18.794], [5.959, 5.998, 20.188], [3.984, 6.005, 21.558], [3.967, 4.018, 22.916], [5.979, 4.026, 24.329], [5.961, 6.028, 25.686], [4.015, 6.002, 27.048], [0.026, 0.0, 28.419], [2.009, 7.983, 29.721], [2.006, 1.963, 31.106], [7.967, 1.987, 32.502], [7.986, 3.995, 28.392], [2.036, 4.004, 29.742], [2.033, 6.029, 31.13], [0.013, 6.001, 32.527], [3.969, 0.005, 28.372], [5.981, 0.028, 29.743], [5.984, 1.993, 31.135], [4.019, 1.984, 32.507], [3.999, 3.992, 28.345], [5.953, 3.968, 29.765], [5.959, 5.998, 31.16], [3.984, 6.005, 32.529]]}, "superlattice_after_relaxing": {"cell_A": [[7.99, 0.0, 0.0], [0.0, 7.99, 0.0], [0.0, 0.0, 33.204]], "symbols": ["Si", "Ge", "Ge", "Ge", "Si", "Ge", "Ge", "Ge", "Ge", "Ge", "Ge", "Ge", "Si", "Ge", "Ge", "Ge", "Ge", "Ge", "Si", "Si", "Ge", "Ge", "Ge", "Ge", "Ge", "Ge", "Ge", "Ge", "Ge", "Ge", "Ge", "Ge", "Si", "Ge", "Ge", "Ge", "Ge", "Ge", "Ge", "Ge", "Ge", "Ge", "Si", "Si", "Ge", "Ge", "Ge", "Ge", "Si", "Si", "Ge", "Ge", "Ge", "Si", "Si", "Ge", "Ge", "Ge", "Ge", "Ge", "Ge", "Si", "Ge", "Ge", "Si", "Ge", "Si", "Ge", "Ge", "Si", "Ge", "Si", "Si", "Ge", "Ge", "Si", "Ge", "Ge", "Si", "Si", "Si", "Si", "Ge", "Ge", "Ge", "Ge", "Ge", "Ge", "Si", "Ge", "Si", "Ge", "Si", "Ge", "Ge", "Si"], "positions_A": [[7.98, 0.016, 0.705], [1.967, 0.009, 2.075], [2.014, 1.993, 3.512], [7.962, 1.999, 4.901], [7.987, 0.006, 6.268], [1.973, 0.009, 7.637], [1.983, 1.994, 9.063], [7.99, 1.97, 10.494], [7.986, 3.978, 0.697], [1.998, 3.986, 2.094], [1.981, 5.997, 3.484], [7.991, 5.991, 4.927], [7.987, 3.989, 6.27], [1.969, 3.986, 7.643], [1.987, 5.996, 9.056], [7.985, 6.02, 10.498], [4.004, -0.016, 0.705], [6.022, 0.03, 2.107], [5.978, 1.995, 3.51], [4.022, 1.995, 4.851], [4.0, 0.031, 6.245], [6.019, 0.004, 7.642], [6.008, 1.993, 9.062], [3.996, 1.999, 10.449], [3.999, 4.01, 0.684], [5.991, 3.966, 2.118], [6.008, 5.995, 3.492], [3.994, 5.996, 4.869], [4.0, 3.964, 6.247], [6.023, 3.991, 7.649], [6.004, 5.997, 9.055], [4.0, 5.991, 10.454], [7.986, 0.007, 11.879], [1.977, 0.005, 13.243], [2.025, 1.988, 14.679], [7.967, 1.968, 16.047], [7.984, 3.988, 11.885], [2.002, 3.992, 13.276], [1.998, 6.003, 14.663], [7.987, 6.023, 16.073], [3.999, 0.004, 11.858], [6.013, 0.033, 13.265], [5.967, 1.983, 14.686], [4.019, 1.987, 16.048], [4.001, 3.992, 11.868], [5.988, 3.963, 13.306], [5.993, 6.008, 14.662], [3.999, 6.004, 16.08], [0.015, 0.005, 17.45], [2.008, 7.999, 18.743], [2.004, 1.961, 20.149], [7.966, 1.988, 21.542], [7.987, 0.001, 22.988], [2.014, 0.025, 24.322], [2.034, 1.993, 25.653], [0.037, 1.963, 27.021], [7.982, 3.99, 17.433], [2.04, 3.988, 18.773], [2.034, 6.031, 20.146], [0.016, 6.0, 21.557], [0.028, 3.991, 22.958], [2.01, 3.969, 24.325], [2.028, 5.996, 25.658], [7.967, 6.029, 27.028], [3.981, 0.032, 17.415], [5.983, 0.026, 18.788], [5.986, 1.992, 20.174], [4.019, 1.983, 21.543], [3.997, 7.964, 22.952], [5.975, 7.96, 24.328], [5.957, 1.963, 25.683], [3.96, 1.991, 27.044], [4.006, 3.964, 17.385], [5.952, 3.969, 18.81], [5.958, 5.998, 20.2], [3.979, 6.005, 21.56], [3.964, 4.019, 22.921], [5.979, 4.027, 24.332], [5.961, 6.027, 25.689], [4.014, 6.0, 27.048], [0.028, -0.0, 28.417], [2.01, 7.978, 29.723], [2.005, 1.964, 31.098], [7.967, 1.966, 32.493], [7.986, 3.996, 28.392], [2.035, 4.009, 29.743], [2.032, 6.029, 31.148], [-0.003, 6.022, 32.54], [3.966, 0.003, 28.368], [5.979, 0.027, 29.732], [5.985, 1.987, 31.126], [4.018, 1.984, 32.497], [3.998, 3.993, 28.347], [5.954, 3.968, 29.764], [5.96, 6.004, 31.15], [4.0, 6.005, 32.535]]}, "run_times": ["r²SCAN+rVV10 relaxation of a strained layer in VASP, 2 runs (32 atoms): 1,240 to 1,433 s each on 16 vCPUs (AMD EPYC, Intel Xeon).", "r²SCAN and HSE06 levels of a strained layer in VASP, 2 runs (32 atoms): 2,267 to 3,669 s each on 16 vCPUs (AMD EPYC).", "r²SCAN levels of a strained layer, without and with spin–orbit coupling, in VASP, 2 runs (32 atoms): 754 to 1,397 s each on 16 vCPUs (AMD EPYC).", "r²SCAN relaxation of the superlattice in VASP (96 atoms): 663 s on 60 vCPUs (Intel Xeon)."]}